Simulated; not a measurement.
{"material": "amorphous Ge₃₉P₅Te₅₆", "nominal_atomic_percent": {"Ge": 39.0, "P": 5.0, "Te": 56.0}, "how_its_cells_were_made": "A learned potential (a NEP) cooled 6 melts of about 100 atoms (starting temperature 1200 K) at 0.7 to 2.1 K/ps, under 0.3 GPa, and another, PET-MAD, annealed them. VASP, in r²SCAN+rVV10 without spin, then relaxed each glass's atoms and volume at 0 K. The melts were cooled under a load, which was chosen to bring six trial glasses near their measured densities. So fast a quench leaves more disorder than a real glass has, and the composition may really crystallise or unmix.", "cell": "Number 5 of 6. One cell's values scatter about the glass's.", "atoms_in_the_cell": {"Ge": 39, "P": 4, "Te": 56}, "structure": {"method": "A learned potential's quench, last relaxed in r²SCAN+rVV10 by our DFT code.", "cubic_cell_side_angstrom": 14.514, "positions_angstrom": {"Ge": [[2.9, 8.39, 5.03], [4.71, 5.17, 10.2], [6.23, 6.93, 6.48], [4.64, 13.04, 13.93], [2.45, 5.29, 7.11], [14.36, 13.98, 11.58], [7.99, 10.72, 9.99], [7.13, 3.35, 8.07], [5.85, 0.8, 10.54], [14.46, 13.24, 3.4], [10.12, 1.36, 9.82], [4.63, 6.61, 1.84], [13.43, 6.83, 13.15], [0.47, 1.56, 8.37], [10.45, 12.09, 6.79], [10.55, 3.61, 6.37], [6.48, 1.48, 14.37], [12.58, 9.11, 5.05], [8.07, 10.19, 5.55], [10.99, 5.14, 2.47], [11.25, 3.67, 12.33], [8.91, 1.57, 3.36], [8.18, 10.12, 14.24], [9.41, 6.41, 4.16], [11.31, 10.65, 10.18], [0.22, 12.28, 7.42], [0.36, 14.27, 14.1], [9.14, 4.21, 0.99], [5.33, 10.3, 2.7], [4.0, 12.04, 8.79], [7.34, 12.23, 2.43], [5.63, 8.35, 8.55], [12.06, 13.88, 2.85], [1.12, 10.62, 10.88], [0.92, 2.14, 2.07], [13.54, 4.49, 8.95], [5.84, 14.23, 5.64], [13.74, 5.49, 3.73], [7.22, 3.21, 4.05]], "P": [[8.58, 4.61, 5.42], [6.54, 8.14, 2.67], [7.89, 5.43, 7.31], [7.54, 7.92, 4.67]], "Te": [[13.78, 8.02, 2.58], [0.76, 12.11, 1.08], [8.78, 1.58, 7.01], [12.05, 14.31, 6.25], [12.07, 7.54, 11.0], [1.71, 10.09, 8.36], [4.5, 3.3, 8.29], [13.31, 11.45, 11.93], [3.54, 1.54, 11.45], [13.11, 1.2, 1.07], [13.35, 4.29, 13.73], [12.19, 8.36, 0.32], [2.39, 1.4, 0.01], [7.62, 2.81, 10.65], [1.47, 6.7, 12.87], [6.29, 13.8, 8.35], [5.58, 14.19, 1.75], [8.7, 8.13, 1.43], [9.14, 1.47, 0.73], [14.03, 3.33, 6.65], [2.34, 0.06, 7.39], [5.04, 2.17, 4.98], [4.43, 4.25, 12.68], [4.25, 5.87, 5.1], [6.91, 6.55, 10.15], [12.73, 0.14, 8.97], [11.26, 2.79, 3.86], [6.59, 4.4, 1.79], [9.19, 5.15, 13.08], [9.26, 12.45, 0.45], [5.53, 10.43, 14.46], [12.5, 10.56, 7.74], [11.16, 6.94, 6.01], [0.93, 3.28, 10.32], [9.07, 9.22, 11.96], [13.79, 7.11, 8.92], [2.93, 8.81, 2.34], [0.6, 7.01, 5.62], [9.64, 12.81, 9.86], [12.18, 11.99, 0.92], [1.37, 4.67, 2.29], [5.54, 6.74, 13.78], [5.47, 10.62, 10.7], [10.97, 4.1, 9.67], [1.41, 0.76, 4.22], [11.15, 1.1, 12.38], [5.05, 10.58, 6.59], [0.64, 11.18, 4.94], [2.36, 12.89, 11.31], [2.3, 9.29, 12.77], [8.79, 9.09, 7.98], [6.91, 13.88, 12.55], [10.54, 10.71, 4.25], [8.4, 13.72, 4.46], [3.17, 7.09, 9.13], [3.8, 12.6, 5.0]]}}, "density": {"method": "The volume that VASP's r²SCAN+rVV10 gave after the learned potential's quench.", "known_error": "It was about 4% under the measured density in 32 chalcogenide glasses and films.", "g_per_cm3": 5.49}, "thermal_conductivity": {"method": "Calculated by the harmonic theory of Allen and Feldman, in r²SCAN+rVV10 without spin, by our plane-wave PAW DFT code. That relaxed the cell's atoms again at its volume, to 0.003 eV/Å, and found its force constants by perturbation theory, at 300 eV and Γ. They were interpolated to 4×4×4 wavevectors. The long-ranged forces of the Born charges are left out in this cell, where the filled and empty levels at that k-point, which may be a defect's, lie within 0.5 eV, and the levels there are smeared by 0.05 eV. A mode's diffusivity sums its couplings to the others by the heat flux, and we gave that sum's delta function a Gaussian's standard deviation of 0.32 meV, which is four spacings of the lower half of the modes. The modes have Bose–Einstein statistics, and the structure is frozen at every temperature. Anharmonicity, the long free paths of sound waves, any electrons' heat and a film's interfaces are left out.", "known_error": "It usually reads low, and it failed its check on changes. For about 35 chalcogenide glasses and films at room temperature, it gave a median of about 0.75 of the measured value, and 0.6 to 1.15 for eight in ten. Most bulk selenides read about 0.7, as did Ge₂Sb₂Te₅, the best-measured film, while one laboratory's films and two Te-rich glasses mostly read high. It followed the changes among bulk Ge–Ga–Se glasses, but among like tellurides it did worse than assuming none. Other temperatures are unchecked, and many such glasses soften or crystallise below 600 K.", "at_300_k_w_per_m_k": 0.158, "along_x_y_and_z_at_300_k_w_per_m_k": [0.148, 0.163, 0.163], "by_temperature_w_per_m_k": {"100 K": 0.148, "150 K": 0.154, "200 K": 0.156, "250 K": 0.157, "300 K": 0.158, "400 K": 0.159, "500 K": 0.159, "600 K": 0.159}}, "notes_on_the_results": {"remarks": ["1 of the 6 melts showed Bragg peaks at first, and ended amorphous only when cooled again, faster."]}, "run_times": ["r²SCAN+rVV10 relaxation, perturbation theory and Allen–Feldman sums in our DFT code (99 atoms): 1,030 s on 16 vCPUs (AMD EPYC)."]}